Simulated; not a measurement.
{"formula": "Ti3NiIr2GaAl2", "space_group": "Amm2", "property": "plasma frequency and Fermi velocity", "method": {"name": "r²SCAN", "program": "The DFT code and BoltzTraP2 26.3.1", "known_error": "In our tests on 28 metals, its plasma frequencies missed the measured ones by 13% in the median and were mostly too high, most of all in the magnets Fe and FeSn, at 1.7 and 2.6 times the measured."}, "notes": ["BoltzTraP2 interpolated the bands from 671 irreducible k-points. The sums over the Fermi surface are at 300 K, without spin–orbit coupling. The plasma frequency is Drude's, unscreened. All electrons are taken to have one mean free path λ, which isn't calculated. Correlations that make electrons heavier are left out."], "structure": {"cell": {"a": 3.013, "b": 12.26, "c": 7.134}, "sites": [["Ti", "2a", 0, 0, 0], ["Ti", "4d", 0, 0.1929, 0.4121], ["Ni", "2a", 0, 0, 0.6044], ["Ir", "4e", 0.5, 0.1691, 0.1038], ["Ga", "2b", 0.5, 0, 0.3383], ["Al", "4e", 0.5, 0.1313, 0.7408]], "relaxed_in": "r²SCAN", "starting_structure": "a calculated one from the Open Quantum Materials Database"}, "values": {"plasma_frequency_eV": 1.39, "rms_fermi_velocity_1e5_m_per_s": 2.54, "resistivity_times_mean_free_path_1e-16_ohm_m2": 66.2, "lowest_plasma_frequency_eV": 0.82, "highest_plasma_frequency_eV": 2.1, "resistivity_times_mean_free_path_along_best_axis_1e-16_ohm_m2": 30.4, "resistivity_times_mean_free_path_along_worst_axis_1e-16_ohm_m2": 165}, "ground_state": {"method": "r²SCAN", "program": "dft", "energy_above_hull_meV_per_atom": 12, "magnetic_order": "none"}, "notes_on_the_results": {"notes": ["The plasma frequency is 2.10 eV along a, 0.84 along b and 0.82 along c, with a root mean square of 1.39. On their own k-mesh, these sums have 0.17 states per eV and atom at the Fermi level.", "The resistivity times λ is 30.4 × 10⁻¹⁶ Ω m² along a, 156 along b and 165 along c, with a harmonic mean of 66.2."]}, "run_times": {"this_property": ["r²SCAN single point with band energies (9 atoms, 336 k-points, bands at 106 k-points): 32 s on 4 vCPUs (AMD EPYC).", "r²SCAN single point with band energies, 4 runs (9 atoms, 336 k-points): from 17 s (bands at 258 k-points) to 28 s (bands at 671 k-points) on 16 vCPUs (AMD EPYC), summing to 86 s.", "BoltzTraP2, band interpolation and Boltzmann transport, 3 runs (9 atoms, 4 bands): from 2 s (106 irreducible k-points) to 3 s (671 irreducible k-points) on 4 vCPUs (AMD EPYC), summing to 7 s.", "Together these used 26 vCPU-minutes."]}}